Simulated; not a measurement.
{"formula": "RuSiP3O11", "space_group": "R-3c", "property": "pair of antisites", "of": {"defect": "Ru and Si on each other's sites", "ends_as": "another defect, in which an exchanged atom lies far from the site that it was given", "charge": 0}, "method": {"name": "r²SCAN supercell, relaxed in a fixed cell", "program": "dft", "known_error": "It wasn't checked against measurement; in our tests larger cells changed it by up to 0.52 eV, and may change it by more where the two atoms aren't neighbours or leave their sites."}, "notes": ["Two nearby atoms of unlike elements, from among Ru and Si, were exchanged in an antiferromagnetic supercell of 192 atoms that repeats every 14.0 Å, and all atoms were relaxed in the fixed cell.", "Only the neutral defect was calculated, though in a crystal with a gap a charged one may cost less.", "The remaining notes are on the crystal's structure and ground state.", "r²SCAN can choose the wrong magnetic order, or give one to a crystal that really has none."], "caution": "The crystal's structure or ground state is in some doubt; see the notes after the results.", "structure": {"cell": {"a": 8.275, "c": 39.4}, "sites": [["Ru", "12c", 0, 0, 0.1588], ["Si", "12c", 0, 0, 0.04], ["P", "36f", 0.0012, 0.2956, 0.2865], ["O", "6b", 0, 0, 0], ["O", "18e", 0.2104, 0, 0.25], ["O", "36f", 0.0484, 0.2048, 0.5532], ["O", "36f", 0.0884, 0.2241, 0.8727], ["O", "36f", 0.096, 0.2315, 0.1891]], "relaxed_in": "r²SCAN", "starting_structure": "a calculated one from the Materials Project"}, "values": {"energy_to_exchange_two_nearby_atoms_eV": 3.52}, "ground_state": {"method": "r²SCAN", "program": "dft", "energy_above_hull_meV_per_atom": 19, "magnetic_order": "antiferromagnetic", "kind_of_order_is_decided_in_this_method": false}, "notes_on_the_results": {"notes": ["The cheapest pair is Ru–Si (4.94 Å), whose exchange takes 3.52 eV.", "The exchanged Ru ends 0.8 Å from the site that it was given, so the energy is that of what the swap turns into, and not of a plain pair of antisites. The distances that shorten by 0.4 Å or more, to under 3.6 Å, are 1 O–Ru from 3.80 to 2.37 Å, 1 P–Ru from 4.30 to 3.31 Å, 1 O–Ru from 3.79 to 3.20 Å, 2 O–Ru from 3.80 to 3.36 Å, 1 O–Si from 3.79 to 3.26 Å, 3 O–O from 2.94 to 2.52 Å and 10 more, which may include new bonds. In all, 1 Ru and 2 O move by 0.7 to 0.8 Å.", "The exchanged atoms' moments: Ru +0.6 μB, against −0.6 on its own site. Each is counted in a sphere whose size follows the atom's shortest bond, so part of a change can come from that. It has a net moment of 2.00 μB. The crystal's gap in r²SCAN is 0.73 eV, and the swap leaves 1.0 empty states in it, about 0.5 eV above the valence band. Further empty levels lie down to about 0.1 eV under the conduction band.", "A learned potential (PET-OMat) gave DFT its first guesses. It also pushed the atoms around this pair to look for other minima, and the lowest that it reached in that way led DFT to the form that counts. Also relaxed: Ru–Si (5.14 Å) from its first guess, 0.11 eV higher; Ru–Si (4.94 Å) from its first guess, 0.13 eV higher; Ru–Si (5.14 Å) from a pushed guess, 0.24 eV higher; Ru–Si (4.68 Å) from a pushed guess, 0.34 eV higher; Ru–Si (4.68 Å) from its first guess, 0.50 eV higher.", "The remaining notes are on the crystal's structure and ground state.", "The magnetic order is undecided, since the lowest states are too close to rank with confidence.", "Without a U, the gap in r²SCAN of a compound with moments on an open d shell can be several times too narrow.", "The ground state leaves out spin–orbit coupling, which is strong on Ru, and can change or remove the moments, and with them the order and any gap."]}, "run_times": {"this_property": ["Choice of a supercell: 2 s on 16 vCPUs (AMD EPYC).", "The learned potential PET-OMat, relaxations of a supercell with an antisite pair (192 atoms, 3 defect positions): 5.6 min on 16 vCPUs (Intel Xeon).", "r²SCAN relaxation in a fixed cell, 8 runs (192 atoms, 5 k-points, spin-polarised): from 3.0 min (8 steps) to 8.2 min (7 steps) on 16 vCPUs, summing to 38 min.", "r²SCAN single point, 11 runs (spin-polarised): from 25 s (64 atoms, 15 k-points) to 21 min (192 atoms, 3×3×3 k-mesh) on 16 vCPUs, summing to 71 min.", "Together these used 30 vCPU-hours.", "Its runs, timed or not, include those on the perfect crystal."]}}